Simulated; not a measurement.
{"formula": "Y2Ir3AuSi4", "space_group": "P-4m2", "property": "Bader charges", "method": {"name": "r²SCAN, with Bader's analysis of the density", "program": "our DFT code", "known_error": "In our tests on over 100 crystals, our DFT code's and VASP's mean charges of an element differed by 0.01 e in the median, and by about 0.3 e at most, in perchlorates, where our DFT code's match a calculation with all the electrons."}, "notes": ["Sites are numbered by element in the order of the structure's list, and are given only where an element's atoms differ by 0.05 e or more.", "A Bader charge is not an oxidation state: in a salt it's usually smaller, and in an alloy it also counts how the atoms share the space.", "Our own script averages the atoms' charges, and gives any maximum of the density on a bond between two like atoms of a non-metal or metalloid to those atoms.", "Electrons between the atoms, as in an electride, count as an atom's unless the density has a maximum there.", "The values leave out spin–orbit coupling."], "values": {"mean_charges_e": {"Y": 1.81, "Ir": -2.15, "Au": -0.97, "Si": 0.95}, "charges_of_unlike_sites_e": {"Ir1": -1.27, "Ir2": -2.59, "Si1": 1.14, "Si2": 1.11, "Si3": 0.78}, "mean_basin_volumes_Å3": {"Y": 14.6, "Ir": 24.7, "Au": 21.1, "Si": 11.5}}, "structure": {"cell": {"a": 4.137, "c": 9.954}, "sites": [["Y", "2g", 0, 0.5, 0.2605], ["Ir", "1a", 0, 0, 0], ["Ir", "2g", 0, 0.5, 0.6244], ["Au", "1b", 0.5, 0.5, 0], ["Si", "1c", 0.5, 0.5, 0.5], ["Si", "1d", 0, 0, 0.5], ["Si", "2g", 0, 0.5, 0.8584]], "relaxed_in": "r²SCAN", "starting_structure": "a calculated one from the Alexandria database"}, "ground_state": {"method": "r²SCAN", "program": "our DFT code", "energy_above_hull_meV_per_atom": 82, "magnetic_order": "none"}, "run_times": {"this_property": ["Our DFT code, r²SCAN single point with Bader charges (10 atoms, 576 k-points): 63 s on 4 vCPUs (Intel Xeon)."]}}